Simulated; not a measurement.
{"formula": "K3HS2O8", "space_group": "C2/c", "property": "band gap under pressure", "method": {"name": "r²SCAN, from cells of slightly less and more volume with the shape and atoms relaxed, at 0 K", "program": "dft", "known_error": "In our tests of r²SCAN on nine mostly stiff crystals without moments, the gap's dE/d ln V was on average 1.0 eV from the measured one and its dE/dP 7 meV per GPa, though a soft crystal's error per GPa can be many times that."}, "notes": ["The remaining notes are on the crystal's structure and ground state.", "The gap in r²SCAN is typically 20 to 30% too narrow, by our tests."], "values": {"gap_slope_with_pressure_meV_per_GPa": 163, "gap_slope_with_log_volume_eV": -4.71, "least_direct_gap_slope_with_log_volume_eV": -4.71, "hydrostatic_bulk_modulus_GPa": 28.9}, "structure": {"cell": {"a": 14.623, "b": 5.679, "c": 9.739, "beta": 103.14}, "sites": [["K", "4e", 0, 0.2488, 0.25], ["K", "8f", 0.1927, 0.2703, 0.6522], ["H", "4a", 0, 0, 0], ["S", "8f", 0.1162, 0.2246, 0.963], ["O", "8f", 0.0094, 0.1816, 0.94], ["O", "8f", 0.1288, 0.4445, 0.8915], ["O", "8f", 0.1531, 0.2389, 0.1165], ["O", "8f", 0.1548, 0.0204, 0.9026]], "relaxed_in": "r²SCAN", "starting_structure": "a measured one, of the deuterated compound, from the Crystallography Open Database"}, "ground_state": {"method": "r²SCAN", "program": "dft", "energy_above_hull_meV_per_atom": 0, "band_gap_eV": 6.46, "magnetic_order": "none"}, "notes_on_the_results": {"notes": ["With 2% less and more volume (steps of 0.02 in ln V), and the shape and atoms relaxed, the pressure changes by +0.61 and −0.54 GPa, which is a bulk modulus of 28.9 GPa. Each 1% of volume changes a by 0.38%, b by 0.40% and c by 0.25%, and the angles too.", "The r²SCAN gap changes by +94 meV when squeezed and by −94 meV when stretched, so dE/d ln V is −4.71 eV and dE/dP is 163.1 meV per GPa.", "The gap stays direct, so the least direct gap has nearly the same slope."]}, "run_times": {"this_property": ["r²SCAN relaxation in a fixed cell, 7 runs (28 atoms, 108 k-points): from 17 s (2 steps) to 40 s (5 steps) on 16 vCPUs (AMD EPYC), summing to 3.4 min.", "r²SCAN single point with band energies, 3 runs (28 atoms, 30 k-points, bands at 42 k-points): 11 to 13 s each on 16 vCPUs (AMD EPYC), summing to 37 s.", "Together these used 64 vCPU-minutes."]}}